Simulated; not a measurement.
{"formula": "CH7CuN9", "space_group": "C2/c", "property": "electric field gradients and quadrupole couplings", "method": {"name": "r²SCAN+rVV10", "program": "dft", "known_error": "In our tests on 74 crystals, none a known magnet or with a U, 83 quadrupole couplings lay typically 10% from the measured ones, but small ones can be far off, and in four salts with nearly degenerate d orbitals Fe's Mössbauer splittings were mostly 1.6 to 3 times too large."}, "notes": ["The gradients are for atoms at rest. Vzz is the tensor's principal value of largest size. A coupling is the size of eQVzz/h, for the isotope's tabulated quadrupole moment Q (Stone, IAEA, INDC(NDS)-0833, 2021). A site's number counts its element's sites in the structure's order.", "The gradients are those of the magnetic state, whose order, uneven filling of the orbitals or slight distortion can give a site a gradient or an asymmetry that the structure's symmetry forbids. Where it makes a site's atoms differ, the largest is given. An NQR line leaves out the hyperfine field of that order, which would split it.", "Our tests had no ²H, and no ¹⁴N in a molecule. Where water or a CH₃, NH₃ or NH₄ group turns, a measured coupling is an average, and can be far smaller.", "The remaining notes are on the crystal's structure and ground state.", "r²SCAN makes azides too stable beside N₂. So an azide can seem stable though the real one would release energy by giving off N₂.", "Without a U, the gap in r²SCAN+rVV10 of a compound with moments on an open d shell can be several times too narrow.", "r²SCAN+rVV10 can choose the wrong magnetic order, or give one to a crystal that really has none."], "caution": "Some of these results are doubtful; see the notes after them.", "values": {"sites": {"Cu": {"Vzz_1e21_V_per_m2": -11.7, "asymmetry": 0.1, "Vzz_axis": "at 90° to its shortest bond (to N)", "isotope": "63Cu", "quadrupole_coupling_size_MHz": 62.0, "highest_NQR_line_MHz": 31.1}, "C": {"Vzz_1e21_V_per_m2": -2.12, "asymmetry": 0.74}, "N1": {"Vzz_1e21_V_per_m2": -1.02, "asymmetry": 0.4, "isotope": "14N", "quadrupole_coupling_size_MHz": 0.504, "highest_NQR_line_MHz": 0.429}, "N2": {"Vzz_1e21_V_per_m2": -8.56, "asymmetry": 0.6, "isotope": "14N", "quadrupole_coupling_size_MHz": 4.23, "highest_NQR_line_MHz": 3.81}, "N3": {"Vzz_1e21_V_per_m2": -5.78, "asymmetry": 0.92, "isotope": "14N", "quadrupole_coupling_size_MHz": 2.86, "highest_NQR_line_MHz": 2.8}, "N4": {"Vzz_1e21_V_per_m2": 4.09, "asymmetry": 0.32, "isotope": "14N", "quadrupole_coupling_size_MHz": 2.02, "highest_NQR_line_MHz": 1.68}, "N5": {"Vzz_1e21_V_per_m2": -4.44, "asymmetry": 0.06, "isotope": "14N", "quadrupole_coupling_size_MHz": 2.2, "highest_NQR_line_MHz": 1.68}, "H1": {"Vzz_1e21_V_per_m2": 2.87, "asymmetry": 0.09, "isotope": "2H", "quadrupole_coupling_size_MHz": 0.198, "highest_NQR_line_MHz": 0.153}, "H2": {"Vzz_1e21_V_per_m2": 3.5, "asymmetry": 0.07, "isotope": "2H", "quadrupole_coupling_size_MHz": 0.242, "highest_NQR_line_MHz": 0.185}, "H3": {"Vzz_1e21_V_per_m2": 3.16, "asymmetry": 0.09, "isotope": "2H", "quadrupole_coupling_size_MHz": 0.219, "highest_NQR_line_MHz": 0.169}, "H4": {"Vzz_1e21_V_per_m2": 3.39, "asymmetry": 0.07, "isotope": "2H", "quadrupole_coupling_size_MHz": 0.234, "highest_NQR_line_MHz": 0.179}}}, "structure": {"cell": {"a": 11.586, "b": 5.663, "c": 10.769, "beta": 114.98}, "sites": [["Cu", "4c", 0.25, 0.25, 0], ["C", "4e", 0, 0.7717, 0.25], ["N", "4a", 0, 0, 0], ["N", "8f", 0.0544, 0.4125, 0.3036], ["N", "8f", 0.0913, 0.3629, 0.8392], ["N", "8f", 0.1111, -0.0008, 0.0646], ["N", "8f", 0.2379, 0.4847, 0.6167], ["H", "4e", 0, 0.9619, 0.25], ["H", "8f", 0.1535, 0.3965, 0.5765], ["H", "8f", 0.1949, 0.1415, 0.3715], ["H", "8f", 0.2548, 0.463, 0.2135]], "relaxed_in": "r²SCAN+rVV10", "starting_structure": "a measured one from the Crystallography Open Database"}, "ground_state": {"method": "r²SCAN+rVV10", "program": "dft", "energy_above_hull_meV_per_atom": 209, "magnetic_order": "antiferromagnetic"}, "notes_on_the_results": {"notes": ["Among the atoms of Cu, Vzz lies along 2 different directions.", "By Löwdin's projections, Cu's d orbitals hold 9.31 electrons, and dxy + dx²−y² − (dxz + dyz)/2 − dz² is −0.57, with z along the axis of Vzz. These counts move charge from anions to cations, so they compare only between sites with like neighbours, and to about 0.03 electron. A positive imbalance makes Vzz more positive, but uneven p orbitals, which aren't counted, often outweigh it.", "Where the asymmetry is near 1, Vzz's sign and axis say little."]}, "run_times": {"this_property": ["r²SCAN+rVV10 single point with electric field gradients (36 atoms, 120 k-points, spin-polarised): 43 s on 16 vCPUs (AMD EPYC).", "r²SCAN+rVV10 single point (36 atoms, 120 k-points, spin-polarised): 62 s on 16 vCPUs (AMD EPYC).", "Together these used 28 vCPU-minutes."]}}